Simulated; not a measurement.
{"material": "PdSn", "family": "alloyed compounds of solder joints and wire bonds", "design": {"compound": "PdSn", "pad_additive": "none", "pad_percent": 20, "solder_additive": "none", "solder_percent": 30}, "formula": "PdSn", "started_from": "a measured structure of the plain compound (Wyckoff, Crystal Structures, volume 1, 1963; Crystallography Open Database 9008938)", "space_group_of_that_start": "Pnma", "method": "r²SCAN, at 0 K, with the cell and atoms relaxed and without spin–orbit coupling", "check_against_measurements": {"summary": "For plain compounds the change of volume passed its check against diffraction, where differences between two missed by 1.6 percentage points (root mean square, 106 crystals), or 2.1 for those of Fe and Co (19). So did an additive's effect on it in alloys without Fe or Co, missing by 0.8 in 10 series. The heat was compared with calorimetry on 52 crystals, and on 11 additions, whose effects it missed by 3.7 kJ for each mole of atoms, against a bar of 2.5, and the energy above rivals is unchecked.", "properties": {"change of volume": {"bar": "missed, with an error in an additive's effect of 1.01 percentage points in alloys with Fe or Co, the only ones that missed, against a bar of 1 and 1.7 for predicting no change", "least_change_taken_as_resolved": "2.2 percentage points"}, "heat of reaction": {"bar": "missed, with an error in a change of 11 kJ for each mole of atoms, against a bar of 8 and 27 for predicting no change", "least_change_taken_as_resolved": "11.1 kJ/mol of atoms"}}}, "warnings": "The compound is in the lowest of the ordered structures that were tried, which isn't always the one that is known, and it may form only when hot or under pressure. Most measured compounds of Cu, Ni, Fe and Co give out more heat than is calculated, so a positive heat needn't mean that one doesn't form. The rivals are the elements and a list of binary compounds, calculated in the same way, with no solid solutions or ternary compounds. Phonons aren't tested.", "volume_change_on_forming_from_the_solid_elements_percent": -8.48, "heat_of_formation_kJ_per_mole_of_atoms": -55.47, "energy_above_its_rivals_kJ_per_mole_of_atoms": -7.34, "rivals_lowest_mixture_by_shares_of_the_atoms": {"Pd2Sn": 0.5, "PdSn2": 0.5}, "largest_move_of_an_atom_on_relaxing_angstrom": 0.06, "largest_strain_of_the_cells_shape_percent": 1.1, "passes_the_test_of_stability": true, "test_of_stability": "On relaxing, no atom moves by over 0.6 Å and the cell's shape strains by at most 12%. The crystal also lies at most 5 kJ for each mole of atoms above its rivals, or, if the compound without additives already lies above its own rivals, at most 5 kJ more than that.", "volume_cubic_angstrom_per_atom": 19.441, "density_g_per_cm3": 9.615, "structure_before_relaxing": {"cell_angstrom": [[6.13, 0.0, 0.0], [0.0, 3.87, 0.0], [0.0, 0.0, 6.32]], "symbols": ["Pd", "Pd", "Pd", "Pd", "Sn", "Sn", "Sn", "Sn"], "fractional_positions": [[0.007, 0.25, 0.182], [0.993, 0.75, 0.818], [0.493, 0.75, 0.682], [0.507, 0.25, 0.318], [0.182, 0.25, 0.59], [0.818, 0.75, 0.41], [0.318, 0.75, 0.09], [0.682, 0.25, 0.91]]}, "structure_after_relaxing": {"cell_angstrom": [[6.1371, 0.0, 0.0], [0.0, 3.9257, 0.0], [0.0, 0.0, 6.4553]], "symbols": ["Pd", "Pd", "Pd", "Pd", "Sn", "Sn", "Sn", "Sn"], "fractional_positions": [[0.00894, 0.25, 0.19083], [0.99106, 0.75, 0.80917], [0.49106, 0.75, 0.69083], [0.50894, 0.25, 0.30917], [0.19191, 0.25, 0.59108], [0.80809, 0.75, 0.40892], [0.30809, 0.75, 0.09108], [0.69191, 0.25, 0.90892]]}, "unused_percentage": "Where the design's additive is \"none\", nothing is added, and the percentage beside it has no effect.", "run_times": ["r²SCAN relaxation of the cell, 2 runs (8 atoms): 42 to 174 s each on 16 vCPUs (AMD EPYC, Intel Xeon).", "r²SCAN bands in the DFT code (8 atoms): 33 s on 16 vCPUs (Intel Xeon)."]}